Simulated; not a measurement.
{"formula": "Cs3PmTm2Te6", "space_group": "C2/m", "property": "band gap", "method": {"name": "HSE06, without phonons or spin–orbit coupling, but for the values that name the coupling", "program": "our DFT code", "known_error": "In our tests on six semiconductors with 4f electrons in the core, HSE06's gap was narrower than the measured one, mostly an edge of absorption, by 0.35 eV on average and by up to 0.6."}, "notes": ["HSE06's band edges were sought on its k-mesh, at points where the ground state's bands lie at or near their edges, and where its own levels pointed to a narrower gap. So a place that symmetry doesn't fix is usually taken from those bands, and is only rough.", "Real 4f levels can lie within the gap, and absorb light below it.", "Coordinates of k are in the reciprocal axes of the conventional cell.", "The remaining notes are on the crystal's structure and ground state.", "Pm and Tm are calculated as trivalent, with their 4f electrons held in the core, so those moments and levels are left out. Their PAW files are pslibrary's, regenerated with an added f projector that was set by agreement with VASP.", "Tm's empty 4f level may really lie below the conduction band, and narrow the gap.", "The ground state's values with spin–orbit coupling are our DFT code's without it, plus the changes that VASP finds in r²SCAN, since our DFT code can't add it with our PAW files that hold 4f electrons in the core."], "caution": "The crystal's structure or ground state is in some doubt; see the notes after the results.", "structure": {"cell": {"a": 7.785, "b": 13.483, "c": 9.227, "beta": 106.34}, "sites": [["Cs", "2a", 0, 0, 0], ["Cs", "4g", 0, 0.3369, 0], ["Pm", "2d", 0, 0.5, 0.5], ["Tm", "4h", 0, 0.167, 0.5], ["Te", "4i", 0.2207, 0, 0.69], ["Te", "8j", 0.2352, 0.3287, 0.6916]], "relaxed_in": "r²SCAN+rVV10", "starting_structure": "a calculated one from the Alexandria database"}, "values": {"band_gap_eV": 1.89, "gap_type": "indirect", "valence_top_at": "Γ", "conduction_bottom_at": "zone-boundary point k = (0, 1, 0)", "least_direct_gap_eV": 2.53, "least_direct_gap_at": "near k = (0.5, 0.32, −0.46)", "band_gap_with_spin_orbit_eV": 1.59, "least_direct_gap_with_spin_orbit_eV": 2.4}, "ground_state": {"method": "r²SCAN+rVV10", "program": "our DFT code", "energy_above_hull_meV_per_atom": 3, "band_gap_eV": 1.52, "band_gap_with_spin_orbit_eV": 1.22, "magnetic_order_without_4f_moments": "none"}, "notes_on_the_results": {"notes": ["The gap with spin–orbit coupling is HSE06's, less the 0.30 eV that the coupling takes from the gap in VASP's r²SCAN on this structure. That is only an estimate, and may be too wide, since VASP's band edges weren't searched for. The least direct gap with it is estimated in the same way. The coupling can't be added in our DFT code, since our PAW files with 4f electrons in the core are only scalar-relativistic.", "The remaining notes are on the crystal's structure and ground state.", "The ground state's band edges weren't searched for again with spin–orbit coupling, so its gap with that may be too wide."]}, "run_times": {"this_property": ["Our DFT code, HSE06 single point with band energies (12 atoms, 3×3×3 k-mesh, bands at 7 k-points): 2.7 min on 16 vCPUs (AMD EPYC)."]}}